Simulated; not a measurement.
{"material": "amorphous SiO₂/largely crystalline HfO₂ with an oxide layer of 75% In and 25% Lu", "family": "dipole layers between amorphous silica and largely crystalline hafnia", "design": {"dopant": "In", "codopant": "Lu", "share": 25}, "added_cations_1e14_per_cm2": {"In": 5.44, "Lu": 1.81}, "method": "Learned potentials made this structure. NEP89 quenched the two films, and PET-MAD relaxed them, and then, with every mass set to 25 u, melted the middle of the stack at 5000 K, held it at 3200 K for 4.5 ps, cooled it to 1400 K in 9 ps and then to 100 K, and relaxed it. r²SCAN at 500 eV (PAW, Γ point, dipole correction) then relaxed it for up to 12 steps, towards 0.12 eV/Å. Atoms tagged 0 stayed where the potentials put them, and those tagged 2 moved as one body. The undoped stacks' and crystalline oxides' values were calculated beforehand in the DFT code, with the same PAW files. A threshold shift is the vacuum step of a blank, which is the same stack with a layer of HfO₂, less this stack's.", "check_against_measurements": "This method missed its check: for six elements, differences between mean shifts were 0.32 V off, where 0.25 was allowed and predicting no change gives 0.44. That supports a large change's direction, and not its size. The other quantities are unchecked. No measured shift was compared for In. No measured shift was compared for Lu.", "limits": "There is no silicon channel, gate metal or fixed charge, and the layer was put at the interface by hand. The potentials have no explicit long-range electrostatics. PET-MAD's energies favour large dipoles more than r²SCAN's do, so it probably exaggerates differences between layers. The slab's free faces can set its gap. The melt's height is fixed by an assumed volume for each oxide, which the added thickness mostly repeats.", "note": "This is one small glass. Its step scatters from glass to glass by 0.6 to 1.2 V, depending on the layer, so only the mean of many is a prediction. A state's shares are as the DFT code divides it among the atoms, and another division would give other shares.", "zero_of_the_shifts": "The blank only adds HfO₂ to HfO₂, which should shift nothing, yet its vacuum step lies 0.26 ± 0.05 V from that of the stack with no layer, for an unknown cause. So the zero of these shifts is unsure by about that much, and those from the blank were mostly more negative than the measured ones. This layer's mean shift is negative from the blank and positive from the stack with no layer, so the calculation doesn't show which way it moves a threshold.", "threshold_shift_of_all_cells_V": {"mean": -0.205, "standard_error": 0.072, "cells": 127, "mean_from_the_stack_with_no_layer": 0.057}, "r2SCAN": {"vacuum_step_hafnia_less_silica_eV": -1.354, "slab_gap_eV": 2.991, "highest_filled_state_shares": {"O": 0.94, "Si": 0.02, "Hf": 0.01, "In": 0.0, "Lu": 0.03}, "lowest_empty_state_shares": {"O": 0.56, "Si": 0.04, "Hf": 0.05, "In": 0.35, "Lu": 0.01}, "threshold_shift_V": 0.404, "largest_force_left_eV_per_angstrom": 0.704, "dopants": {"In": {"effective_coordination_number": 4.62, "oxygen_bond_angstrom": 2.14, "share_of_its_oxygens_on_Si": 0.43, "share_of_its_oxygens_on_Hf": 0.52}, "Lu": {"effective_coordination_number": 4.91, "oxygen_bond_angstrom": 2.232, "share_of_its_oxygens_on_Si": 0.64, "share_of_its_oxygens_on_Hf": 0.45}}, "Si_O_Si_bridges": 42, "oxygens_on_one_Si": 12, "O_O_bonds": 0}, "structure_from_the_learned_potentials": {"cell_angstrom": [10.5, 10.5, 29.0], "elements": "O O O O Si O O Si O O O Si O O Si O O Si O O O O O O O O O O Si O Si O Si O O Si O Si O O O O Si O Si O O Si O O Si Si Si O O Si O O O O O Si Si O Si Si O Si Si Si O O O O O O O O O O Hf Hf Hf Hf Hf O Hf O O Hf Hf O O O O O O O O Hf O O O Hf Hf O Hf O O Hf Hf O Hf O O Hf O O O O O O Hf O O Hf Hf Hf O O Hf Hf Hf O Hf O O O O O O O O O In O O Lu In O O In In Lu In O O O In O O O O O", "tags": "01000010101100001000110010110110011101110110101010101000111111100011011021212121222121112212122222112212122111122221211112211211211122221111122111111111111111111111", "positions_angstrom": [[1.927, 1.31, 7.731], [6.418, 10.004, 14.033], [3.949, 4.829, 5.96], [0.362, 1.265, 5.61], [1.901, 1.433, 6.098], [4.692, 8.739, 5.476], [9.175, 6.064, 12.18], [2.369, 4.428, 6.09], [1.616, 4.798, 10.708], [0.579, 6.617, 7.534], [4.138, 3.899, 12.515], [5.251, 4.929, 11.986], [9.398, 4.539, 7.311], [5.057, 4.369, 8.161], [8.849, 8.543, 6.156], [2.846, 0.21, 5.584], [1.073, 10.204, 11.998], [0.757, 1.27, 8.848], [10.086, 7.746, 5.435], [2.122, 8.178, 5.955], [7.717, 2.486, 12.065], [1.016, 8.995, 14.232], [7.41, 8.107, 5.523], [7.438, 3.297, 8.536], [4.992, 2.322, 9.678], [5.612, 6.641, 6.77], [4.737, 7.961, 9.664], [4.752, 1.358, 12.07], [5.364, 5.053, 6.73], [0.284, 7.992, 10.025], [4.606, 0.938, 10.444], [6.166, 9.104, 7.594], [8.04, 3.655, 7.059], [2.396, 2.341, 11.511], [8.254, 7.638, 10.269], [9.512, 7.465, 9.178], [9.86, 1.13, 8.043], [0.04, 9.718, 13.146], [0.966, 10.319, 9.493], [0.266, 3.537, 12.57], [2.357, 2.89, 5.537], [4.816, 8.838, 12.253], [5.907, 8.58, 13.466], [6.804, 4.389, 6.249], [1.166, 3.334, 11.162], [1.598, 4.3, 7.546], [2.544, 8.18, 11.082], [5.981, 8.136, 6.286], [3.227, 0.093, 10.431], [1.528, 5.65, 5.335], [1.851, 9.71, 10.688], [9.491, 1.085, 6.456], [5.954, 3.58, 9.266], [8.904, 10.156, 6.004], [3.611, 9.394, 7.782], [0.962, 7.053, 6.017], [6.298, 4.947, 13.259], [7.094, 7.746, 12.691], [9.921, 5.758, 9.363], [0.528, 2.528, 9.871], [6.064, 4.486, 10.638], [6.495, 4.162, 14.745], [4.181, 7.822, 11.175], [8.875, 8.168, 7.73], [4.966, 9.235, 8.673], [0.256, 5.11, 8.049], [4.448, 6.311, 11.699], [8.456, 7.52, 11.889], [3.306, 9.262, 6.183], [3.546, 2.405, 12.623], [5.558, 10.401, 9.658], [8.444, 2.309, 6.236], [2.666, 6.648, 23.602], [2.765, 0.202, 19.86], [2.662, 1.399, 23.605], [6.199, 0.33, 20.032], [6.164, 9.088, 23.661], [7.782, 3.016, 17.655], [4.411, 1.438, 21.651], [9.925, 7.95, 19.411], [9.664, 5.277, 22.131], [4.414, 2.691, 23.235], [0.915, 7.94, 23.233], [9.595, 4.108, 17.21], [7.913, 7.941, 23.233], [10.282, 8.884, 16.475], [0.88, 6.526, 19.576], [9.619, 0.301, 19.993], [7.913, 1.441, 21.65], [0.914, 2.69, 23.234], [0.898, 1.485, 19.546], [2.664, 9.088, 23.665], [1.305, 6.173, 13.722], [0.915, 4.162, 21.845], [0.91, 1.439, 21.649], [2.664, 3.84, 23.663], [9.662, 6.645, 23.603], [7.911, 6.69, 21.648], [6.213, 5.521, 19.885], [2.922, 9.699, 17.971], [6.162, 6.647, 23.603], [9.664, 3.836, 23.656], [7.886, 0.278, 18.012], [2.666, 0.027, 22.136], [9.498, 9.454, 18.211], [6.164, 1.398, 23.605], [6.164, 5.277, 22.132], [2.806, 4.134, 15.946], [9.598, 5.571, 20.109], [7.962, 6.765, 19.497], [4.478, 1.728, 19.486], [7.913, 9.414, 21.845], [6.164, 0.027, 22.135], [9.664, 9.085, 23.656], [6.164, 3.839, 23.66], [8.001, 1.775, 19.358], [4.412, 6.688, 21.646], [2.731, 0.455, 16.315], [2.457, 7.977, 19.188], [2.467, 7.474, 16.346], [8.021, 5.478, 17.944], [4.414, 4.161, 21.846], [4.413, 7.939, 23.233], [9.871, 0.428, 13.943], [2.544, 2.67, 19.31], [7.914, 2.691, 23.234], [6.23, 9.484, 18.506], [6.263, 4.319, 18.144], [4.414, 9.412, 21.846], [2.732, 5.543, 20.021], [0.795, 7.334, 15.38], [4.305, 7.008, 19.534], [9.665, 0.026, 22.133], [0.918, 9.413, 21.846], [2.664, 5.276, 22.133], [7.913, 4.163, 21.844], [4.645, 0.329, 18.046], [4.434, 5.695, 17.987], [6.221, 2.848, 19.661], [7.803, 8.256, 18.049], [0.165, 2.733, 16.05], [9.664, 1.394, 23.606], [0.913, 6.688, 21.648], [9.91, 2.709, 18.962], [2.736, 4.331, 18.047], [0.831, 0.13, 18.018], [5.752, 2.657, 14.708], [0.854, 6.509, 11.562], [1.119, 4.194, 14.658], [10.295, 5.534, 15.824], [8.104, 3.971, 14.795], [3.881, 2.236, 15.866], [8.707, 4.098, 12.763], [0.641, 0.52, 15.701], [4.417, 6.73, 16.129], [2.881, 2.086, 14.034], [4.594, 2.988, 17.738], [4.613, 8.357, 17.781], [6.802, 1.306, 13.336], [9.568, 8.566, 12.495], [5.292, 7.706, 14.64], [6.069, 8.057, 19.898], [5.864, 4.973, 15.998], [0.764, 5.077, 18.17]]}, "structure_after_r2SCAN": {"cell_angstrom": [10.5, 10.5, 29.0], "elements": "O O O O Si O O Si O O O Si O O Si O O Si O O O O O O O O O O Si O Si O Si O O Si O Si O O O O Si O Si O O Si O O Si Si Si O O Si O O O O O Si Si O Si Si O Si Si Si O O O O O O O O O O Hf Hf Hf Hf Hf O Hf O O Hf Hf O O O O O O O O Hf O O O Hf Hf O Hf O O Hf Hf O Hf O O Hf O O O O O O Hf O O Hf Hf Hf O O Hf Hf Hf O Hf O O O O O O O O O In O O Lu In O O In In Lu In O O O In O O O O O", "tags": "01000010101100001000110010110110011101110110101010101000111111100011011021212121222121112212122222112212122111122221211112211211211122221111122111111111111111111111", "positions_angstrom": [[1.927, 1.31, 7.731], [6.645, 9.988, 13.872], [3.949, 4.829, 5.96], [0.362, 1.265, 5.61], [1.901, 1.433, 6.098], [4.692, 8.739, 5.476], [9.352, 6.203, 12.138], [2.369, 4.428, 6.09], [1.796, 4.847, 10.314], [0.579, 6.617, 7.534], [4.269, 3.971, 12.518], [5.373, 4.977, 11.912], [9.398, 4.539, 7.311], [5.057, 4.369, 8.161], [8.849, 8.543, 6.156], [2.846, 0.21, 5.584], [1.054, 10.384, 11.863], [0.757, 1.27, 8.848], [10.086, 7.746, 5.435], [2.122, 8.178, 5.955], [8.068, 2.431, 11.923], [1.047, 9.112, 13.953], [7.41, 8.107, 5.523], [7.438, 3.297, 8.536], [5.031, 2.306, 9.618], [5.612, 6.641, 6.77], [4.745, 7.956, 9.65], [4.819, 1.387, 12.011], [5.364, 5.053, 6.73], [0.278, 8.003, 9.981], [4.67, 0.944, 10.426], [6.166, 9.104, 7.594], [8.04, 3.655, 7.059], [2.581, 2.471, 11.323], [8.244, 7.607, 10.18], [9.518, 7.456, 9.132], [9.86, 1.13, 8.043], [0.001, 9.823, 12.951], [0.999, 10.293, 9.419], [0.529, 3.799, 12.332], [2.357, 2.89, 5.537], [4.863, 8.881, 12.228], [6.026, 8.595, 13.372], [6.804, 4.389, 6.249], [1.362, 3.44, 10.931], [1.598, 4.3, 7.546], [2.576, 8.246, 11.066], [5.981, 8.136, 6.286], [3.269, 0.131, 10.382], [1.528, 5.65, 5.335], [1.904, 9.771, 10.635], [9.491, 1.085, 6.456], [5.967, 3.569, 9.23], [8.904, 10.156, 6.004], [3.611, 9.394, 7.782], [0.962, 7.053, 6.017], [6.539, 4.915, 13.07], [7.114, 7.682, 12.559], [9.932, 5.748, 9.368], [0.554, 2.542, 9.833], [6.124, 4.5, 10.564], [6.818, 4.064, 14.491], [4.219, 7.858, 11.171], [8.875, 8.168, 7.73], [4.966, 9.235, 8.673], [0.256, 5.11, 8.049], [4.526, 6.347, 11.688], [8.5, 7.569, 11.785], [3.306, 9.262, 6.183], [3.683, 2.47, 12.484], [5.598, 10.38, 9.655], [8.444, 2.309, 6.236], [2.995, 6.68, 23.159], [3.072, 0.212, 19.385], [2.991, 1.431, 23.162], [6.498, 0.349, 19.593], [6.493, 9.12, 23.218], [8.115, 3.066, 17.264], [4.74, 1.471, 21.208], [10.207, 8.003, 19.041], [9.994, 5.309, 21.688], [4.743, 2.724, 22.792], [1.244, 7.973, 22.79], [9.898, 4.199, 16.856], [8.242, 7.973, 22.789], [10.514, 8.759, 16.181], [1.188, 6.597, 19.15], [9.949, 0.342, 19.56], [8.242, 1.473, 21.207], [1.243, 2.723, 22.79], [1.215, 1.504, 19.101], [2.994, 9.121, 23.221], [1.687, 6.298, 13.42], [1.245, 4.194, 21.402], [1.239, 1.472, 21.206], [2.993, 3.872, 23.219], [9.992, 6.677, 23.16], [8.24, 6.723, 21.205], [6.546, 5.554, 19.48], [3.248, 9.636, 17.492], [6.491, 6.68, 23.16], [9.993, 3.869, 23.213], [8.192, 0.34, 17.575], [2.995, 0.059, 21.693], [9.778, 9.494, 17.817], [6.493, 1.431, 23.162], [6.493, 5.31, 21.689], [3.276, 4.513, 15.534], [9.921, 5.594, 19.661], [8.283, 6.826, 19.076], [4.788, 1.715, 19.05], [8.243, 9.446, 21.402], [6.493, 0.06, 21.692], [9.994, 9.117, 23.213], [6.494, 3.871, 23.216], [8.32, 1.811, 18.931], [4.741, 6.721, 21.203], [3.078, 0.442, 15.864], [2.732, 8.014, 18.811], [2.732, 7.69, 16.043], [8.341, 5.535, 17.524], [4.743, 4.194, 21.402], [4.743, 7.972, 22.79], [9.802, 0.529, 13.793], [2.847, 2.686, 18.894], [8.243, 2.724, 22.79], [6.532, 9.509, 18.078], [6.584, 4.369, 17.767], [4.743, 9.444, 21.403], [3.04, 5.579, 19.593], [1.051, 7.409, 15.089], [4.629, 7.068, 19.12], [9.995, 0.059, 21.69], [1.247, 9.446, 21.403], [2.993, 5.309, 21.69], [8.242, 4.196, 21.401], [4.972, 0.395, 17.546], [4.766, 5.741, 17.616], [6.524, 2.854, 19.228], [8.107, 8.304, 17.633], [0.602, 2.855, 15.708], [9.993, 1.427, 23.162], [1.242, 6.72, 21.205], [10.242, 2.755, 18.551], [3.058, 4.38, 17.702], [1.084, 0.223, 17.5], [6.137, 2.543, 14.48], [0.994, 6.476, 11.344], [1.495, 4.322, 14.34], [10.571, 5.597, 15.435], [8.429, 3.892, 14.515], [4.299, 2.174, 15.545], [8.91, 4.179, 12.463], [1.033, 0.736, 15.331], [4.439, 6.397, 15.628], [2.935, 2.245, 13.902], [4.858, 3.043, 17.354], [4.886, 8.419, 17.511], [7.65, 1.184, 13.409], [9.432, 8.795, 12.329], [5.439, 7.733, 14.57], [6.43, 8.086, 19.488], [6.19, 4.897, 15.706], [1.104, 5.152, 17.735]]}, "run_times": ["melt and quench of 2 cells with the learned potential PET-MAD, 64 runs (164 atoms): 2,206 to 5,253 s each on 4 vCPUs (AMD EPYC, Intel Xeon).", "r²SCAN relaxation, 128 runs (164 atoms): 121 to 874 s each on 16 vCPUs (AMD EPYC, Intel Xeon).", "HSE06 single point, 4 runs (164 atoms): 380 to 559 s each on 16 vCPUs (AMD EPYC)."]}